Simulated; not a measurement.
{"formula": "AlAs", "space_group": "P6_3/mmc", "property": "band gap", "method": {"name": "HSE06, without phonons or spin–orbit coupling", "program": "dft", "known_error": "In our tests HSE06 closed several narrow gaps, of up to 0.3 eV, and an optical one of 0.75 eV. A zero can also be false where the real crystal has a lower symmetry."}, "notes": ["The remaining notes are on the crystal's structure and ground state.", "A real form can lie above another if it is made at high pressure or temperature. DFT can also misrank two forms, as r²SCAN puts rutile above anatase, and hcp Co above bcc."], "structure": {"cell": {"a": 3.761, "c": 5.902}, "sites": [["Al", "2a", 0, 0, 0], ["As", "2c", "1/3", "2/3", 0.25]], "relaxed_in": "r²SCAN", "starting_structure": "a calculated one from the Materials Project"}, "values": {"band_gap_eV": 0.0}, "measured": ["Measured on AlAs (F-43m): band gap 2.16 eV.", "Measured on AlAs (F-43m): band gap 2.16 eV (approximate).", "Measured on AlAs (cubic, F-43m): band gap 2.16 eV (indirect)."], "ground_state": {"method": "r²SCAN", "program": "dft", "energy_above_hull_meV_per_atom": 318, "band_gap_eV": 0.0, "magnetic_order": "none"}, "notes_on_the_results": {"notes": ["The remaining notes are on the crystal's structure and ground state.", "The crystal lies 318 meV per atom above another structure of this formula, a measured one (COD 1540257) in space group F-43m."]}, "run_times": {"this_property": ["HSE06 single point with band energies (4 atoms, 245 k-points, bands at 2 k-points): 22 s on 16 vCPUs (Intel Xeon)."]}}